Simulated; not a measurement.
{"formula": "(NO2)PF6", "space_group": "Cmmm", "property": "band gap", "method": {"name": "HSE06, without phonons or spin–orbit coupling, but for the values that name the coupling", "program": "dft", "known_error": "In our tests on crystals of molecules or rare-gas atoms, HSE06's gap was 2 to 4.6 eV narrower than our G₀W₀'s and 3.8 narrower than one measured band gap, though 0.3 above one edge of absorption."}, "notes": ["Coordinates of k are in the reciprocal axes of the conventional cell."], "caution": "The crystal's structure or ground state is in some doubt; see the notes after the results.", "structure": {"cell": {"a": 6.431, "b": 6.746, "c": 5.205}, "sites": [["P", "2a", 0, 0, 0], ["N", "2c", 0.5, 0, 0.5], ["O", "4j", 0, 0.3348, 0.5], ["F", "4i", 0, 0.238, 0], ["F", "8o", 0.1775, 0, 0.2214]], "relaxed_in": "r²SCAN+rVV10", "starting_structure": "a calculated one, made by putting other elements into a structure from the Materials Project or the Crystallography Open Database and relaxing it with the learned potential PET-OMat"}, "values": {"band_gap_eV": 5.57, "gap_type": "indirect", "valence_top_at": "zone-boundary point k = (0, 0, 0.5)", "conduction_bottom_at": "zone-boundary point k = (0, 1, 0.5)", "least_direct_gap_eV": 5.63, "least_direct_gap_at": "zone-boundary point k = (0, 1, 0)", "band_gap_with_spin_orbit_eV": 5.57}, "ground_state": {"method": "r²SCAN+rVV10", "program": "dft", "energy_above_hull_meV_per_atom": 8, "band_gap_eV": 3.77, "magnetic_order": "none"}, "notes_on_the_results": {"notes": ["Spin–orbit coupling doesn't change the gap in r²SCAN on this structure, and so is taken not to change HSE06's.", "The remaining notes are on the crystal's structure and ground state.", "The crystal lies 8 meV per atom above another structure of this formula, one from OQMD in space group C2/m."]}, "run_times": {"this_property": ["HSE06 single point with band energies (10 atoms, 48 k-points, bands at 3 k-points): 6 s on 16 vCPUs (Intel Xeon).", "r²SCAN single point (10 atoms, 96 k-points): 4 s on 4 vCPUs (AMD EPYC 9R45).", "r²SCAN single point (10 atoms, 320 k-points): 15 s on 4 vCPUs (Intel Xeon).", "r²SCAN single point with band energies, 2 runs (10 atoms, 96 k-points): 10 s (bands at 26 k-points) and 13 s (bands at 109 k-points) on 4 vCPUs (Intel Xeon).", "r²SCAN+SOC single point with band energies (10 atoms, 96 k-points, with a search for the band edges over many further k-points): 9 s on 16 vCPUs (Intel Xeon).", "Together these used 6.8 vCPU-minutes.", "Of these, the runs added for a study of the band edges with spin–orbit coupling (methods run: r²SCAN, r²SCAN+SOC) used 5.2 vCPU-minutes.", "A calculation may also rest on runs that weren't added for it."]}}